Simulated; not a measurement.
{"formula": "CaSnB", "space_group": "P-6m2", "property": "relaxed structure and formation energy", "method": {"name": "r²SCAN", "program": "dft", "known_error": "On alloys and other crystals with few anions or none in our tests, it missed measured formation enthalpies by 0.05 eV per atom and volumes by 1.5% on average. Its competing phases and elements may have used any of our builds. Put on one zero, their energies agreed within 0.13 meV per atom in nine of ten, but about one magnetic run in fifty ended in another state."}, "notes": ["A learned potential took the relaxation's first steps, and DFT finished it. No distortion of lower symmetry was looked for, except any that an order of spins or orbitals brings, so the crystal may be unstable against one.", "The values with spin–orbit coupling rest on a further run, with no atom moved. All the others leave it out.", "The hull is built from a list of measured and predicted phases of these elements, in the same method. Most of those were relaxed by a learned potential and then loosely by DFT, which in a few left the potential's cell as it was.", "The states at the Fermi level are averaged over about 0.1 eV.", "Our list of phases has no other structure of this formula, so none was compared.", "r²SCAN puts grey tin, the reference for Sn, about 0.1 eV per atom too far below white tin, the metal (against the real difference in Mehl et al., arXiv:2010.07168). So a metal's formation energy can be about 0.1 eV too high for each Sn atom, as our fit to measured intermetallics also finds, with a wide scatter. That changes its energy above the hull only where elemental Sn is a competing phase."], "structure": {"cell": {"a": 3.933, "c": 4.505}, "sites": [["Ca", "1a", 0, 0, 0], ["B", "1d", "1/3", "2/3", 0.5], ["Sn", "1f", "2/3", "1/3", 0.5]], "relaxed_in": "r²SCAN", "before_relaxation": {"source": "a guess, made by putting other elements into a known structure and scaling its cell", "space_group": "P-6m2", "cell": {"a": 3.949, "c": 4.238}, "sites": [["Ca", "1a", 0, 0, 0], ["B", "1d", "1/3", "2/3", 0.5], ["Sn", "1f", "2/3", "1/3", 0.5]]}}, "values": {"formation_energy_eV_per_atom": -0.077, "energy_above_hull_meV_per_atom": 533, "cohesive_energy_eV_per_atom": 3.92, "band_gap_eV": 0.0, "states_at_fermi_level_per_eV_per_atom": 0.31, "unenhanced_sommerfeld_coefficient_mJ_per_K2_per_mol_of_atoms": 0.73, "density_g_per_cm3": 4.67, "volume_Å3_per_atom": 20.12, "magnetic_order": "none", "formation_energy_with_spin_orbit_eV_per_atom": -0.077, "band_gap_with_spin_orbit_eV": 0.0, "states_at_fermi_level_with_spin_orbit_per_eV_per_atom": 0.31, "dimensions_of_bonding": 3, "is_polar": false, "nearest_neighbours_Å": {"Sn–B": 2.27, "Ca–B": 3.2}, "neighbours": {"Ca": "6 B at 3.20 Å, 6 Sn at 3.20 Å and 6 Ca at 3.93 Å [CaB₆ trigonal prism]", "B": "3 Sn at 2.27 Å and 6 Ca at 3.20 Å", "Sn": "3 B at 2.27 Å and 6 Ca at 3.20 Å [SnB₃ trigonal plane]"}, "shortest_distances_of_other_pairs_Å": {"Sn–Sn": 3.93}, "lowest_mixture_of_other_formulas": [{"formula": "CaSn", "space_group": "Cmcm", "share_of_atoms": 0.444, "formation_energy_eV_per_atom": -0.75, "structure_is_from": "the Materials Project"}, {"formula": "CaB6", "space_group": "Pm-3m", "share_of_atoms": 0.389, "formation_energy_eV_per_atom": -0.477, "structure_is_from": "the Materials Project"}, {"formula": "CaSn2", "space_group": "R-3m", "share_of_atoms": 0.167, "formation_energy_eV_per_atom": -0.548, "structure_is_by_analogy": true}], "energy_above_that_mixture_meV_per_atom": 533}, "notes_on_the_results": {"notes": ["The formation energy is relative to fcc Ca, grey Sn and α-rhombohedral B.", "No moments survive from a start with parallel spins."]}, "run_times": {"relaxation_and_ground_state": ["The learned potential PET-MAD, first guess at the structure, which DFT may not use (3 atoms): 9 s on 4 vCPUs (Intel Xeon).", "r²SCAN single point, 3 runs (3 atoms): from 5 s (648 k-points, light settings) to 7 s (180 k-points, spin-polarised) on 4 vCPUs (AMD EPYC), summing to 18 s.", "r²SCAN relaxation (3 atoms, 800 k-points, 4 steps): 6 s on 4 vCPUs (AMD EPYC).", "r²SCAN relaxation (3 atoms, 4,335 k-points, 4 steps): 5 s on 16 vCPUs (AMD EPYC).", "r²SCAN single point with band energies (3 atoms, 900 k-points, bands at 288 k-points): 11 s on 4 vCPUs (AMD EPYC).", "r²SCAN single point with density of states (3 atoms, 2,925 k-points): 16 s on 4 vCPUs (AMD EPYC).", "r²SCAN+SOC single point with density of states (3 atoms, 2,925 k-points): 11 s on 16 vCPUs (AMD EPYC).", "Together these used 8.3 vCPU-minutes."]}}